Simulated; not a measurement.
{"material": "amorphous La₂O₃", "defect": "interstitial Ag", "method": "These results are calculated by density functional theory, in the hybrid HSE06 unless a key names another functional. The film is modelled by 6 periodic cells, with no surface, which were chosen from 9 for a low energy and a wide gap. First the learned potential PET-MAD-S 1.6 quenched them from the melt at about 400 K/ps, with springs to keep hot anions from pairing. r²SCAN then aged each by keeping whichever of over 100 local disturbances lowered it, and r²SCAN+rVV10 relaxed it to zero stress. Plain r²SCAN then relaxed its atoms once more. Each site is a random hollow of a cell. The film only relaxes about the defect, and isn't melted or annealed with it, so an impurity that was there during growth may be bonded otherwise. The search can move the defect by a bond or more, and to another place at each charge. Our plane-wave PAW DFT code relaxed each charge at fixed volume and spin, first in r²SCAN (500 eV) from distorted starts and from the neighbouring charges' structures, and then in HSE06 (450 eV) from the best of those, at Γ. Spin–orbit coupling and zero-point motion are left out. Charged cells have Kumagai and Oba's correction, and vertical levels that of Gake et al., both in our own code, with the film's dielectric constants from perturbation theory in r²SCAN, at Γ in one to three of its cells.", "known_error": "In our tests, mostly on vacancies, H and main-group guests in oxides and nitrides, a site's thermodynamic level in HSE06 moved by 0.05 eV in VASP at the same structures (root mean square), by 0.2 in a cell four times as large, and by 0.2 with 60% more starts, which moved a mean of six sites by 0.1. Most hardly moved, and a few by 1 eV or more. Those starts moved HSE06's vertical levels by 0.4 eV, and formation energies in both HSE06 and r²SCAN by 0.2, apart from two sites in Si₃N₄. Where we compared them, HSE06's gaps of such cells lay from about 1.5 eV under measured ones (SiO₂ and AlN) to about 1 over (Nb₂O₅), so whether a level near an edge is in a real film's gap isn't settled.", "check_against_measurements": "In HSE06, eleven vertical levels in amorphous oxides were 0.9 eV from measured absorption, photoemission and detrapping energies (root mean square), which misses our bar of 0.6, though an absorption also has the attraction that these leave out. The error in a change was 1.2 eV, against 2.1 for predicting none. HSE06's thermodynamic levels in two silicate glasses failed against redox potentials in melts: under 80% of pairs were in order, and changes were worse than predicting none. A melt compensates each charge and these cells don't, and the errors follow the defect's charge, by about 1 eV for each unit.", "definitions": "A level is the Fermi level at which two relaxed charges are equal in energy, whatever barrier lies between them. A vertical level keeps the atoms of its first charge, and has no attraction between electron and hole. Each method's edges are its own highest filled and lowest empty levels of the same cell with nothing added. They can be tail states, and they and the film's own traps can lie on the miscoordinated atoms that a fast quench leaves. U is the level at which a charge gains an electron less that at which it loses one. It is given only at sites where every carrier is on or beside the defect, and the spin on the Ag changes in both steps with no bond between anions made or broken, so its mean needn't be the difference of the mean levels. A carrier counts as spread if under about half of it lies in a sphere of 15 atoms' volume. So small a cell can't hold a shallow, hydrogen-like state. A state with no unpaired electron is spin-restricted. Each method has its own state of each charge, which is the lowest that it found, except that one with a spread carrier has to be 0.7 eV lower to count, and one with a carrier trapped elsewhere 0.5 eV. Charges that weren't tried can be lower, as the film itself can trap further carriers. A bond is any contact within 0.45 Å of the covalent radii's sum that no third atom bridges at over 80°. Formation energies have the Fermi level at the method's own valence edge, and exchange atoms with fcc Ag. They leave out what the glass itself gained, where undoing the defect shows a gain. If the Ag held all the change, its formal valence would be the charge. An atom's spin or share is that in its Voronoi cell.", "charges_tried": ["+3", "+2", "+1", "0", "−1"], "site": "1 of 6", "place_angstrom": [2.78, 2.24, 0.4], "the_host_cells_atoms_by_number_of_bonds_in_r2scan": {"La": {"5": 2, "6": 22, "7": 17, "8": 1}, "O": {"3": 2, "4": 44, "5": 15, "6": 2}}, "structure_before_relaxing_made_from_the_r2scan_host": {"lattice_angstrom": [[12.027, 0.23, 0.23], [0.225, 12.414, -0.317], [0.245, -0.328, 12.133]], "positions_angstrom": {"La1": [8.21, 11.82, 6.51], "La2": [6.06, 0.1, 10.28], "La3": [2.31, 11.12, 9.7], "La4": [4.23, 10.18, 3.52], "La5": [5.82, 3.58, 11.82], "La6": [10.24, 11.91, 10.28], "La7": [8.06, 4.83, 2.61], "La8": [2.68, 5.59, 10.48], "La9": [1.64, 2.22, 10.28], "La10": [10.46, 7.85, 5.32], "La11": [8.44, 8.94, 8.68], "La12": [3.69, 0.41, 1.14], "La13": [8.68, 6.9, 11.78], "La14": [6.08, 7.59, 5.55], "La15": [1.89, 1.33, 4.78], "La16": [4.69, 2.47, 7.89], "La17": [1.86, 6.72, 3.96], "La18": [10.92, 2.04, 8.06], "La19": [7.89, 3.05, 5.91], "La20": [10.48, 9.98, 0.78], "La21": [12.02, 8.44, 9.94], "La22": [5.65, 0.74, 4.33], "La23": [10.21, 0.74, 4.25], "La24": [6.44, 10.21, 0.36], "La25": [6.69, 5.4, 8.74], "La26": [4.8, 11.11, 6.89], "La27": [12.77, 10.44, 3.64], "La28": [10.15, 3.08, 11.61], "La29": [5.02, 7.0, 1.94], "La30": [11.16, 4.2, 4.68], "La31": [8.05, 9.98, 3.64], "La32": [2.45, 8.18, 7.1], "La33": [12.13, 0.87, 1.32], "La34": [2.09, 3.74, 1.67], "La35": [11.43, 6.48, 1.63], "La36": [10.75, 5.68, 8.29], "La37": [7.64, 1.15, 1.41], "La38": [1.79, 4.49, 6.97], "La39": [4.96, 8.41, 9.93], "La40": [-0.36, 10.62, 6.63], "La41": [4.68, 4.27, 4.52], "La42": [2.13, 8.89, 0.52], "O43": [6.67, 15.31, 3.55], "O44": [10.18, 0.83, 12.66], "O45": [6.18, 3.08, 9.66], "O46": [8.02, 11.68, 11.45], "O47": [12.71, 5.19, 3.24], "O48": [3.74, 9.72, 8.36], "O49": [10.08, 10.51, 5.04], "O50": [8.19, 8.41, 5.53], "O51": [3.61, -0.27, 5.23], "O52": [4.93, 5.98, 10.16], "O53": [11.24, 11.61, 2.31], "O54": [4.13, 9.05, 5.65], "O55": [0.99, 9.72, 8.24], "O56": [7.79, 3.27, 0.75], "O57": [0.81, 8.76, 5.38], "O58": [8.37, 9.17, 1.33], "O59": [9.26, 3.05, 3.93], "O60": [9.66, 4.15, 6.99], "O61": [2.84, 3.67, 8.86], "O62": [6.36, 1.2, 6.61], "O63": [0.34, 0.31, 9.21], "O64": [3.15, 6.08, 5.79], "O65": [12.26, -0.14, 5.5], "O66": [0.18, 1.83, 3.12], "O67": [6.65, 5.93, 0.74], "O68": [6.82, 10.91, 8.23], "O69": [5.76, 1.3, 12.34], "O70": [12.46, 2.97, 6.36], "O71": [11.65, 3.73, 9.54], "O72": [9.92, 6.11, 3.69], "O73": [10.47, 8.05, 7.76], "O74": [12.19, 3.25, 0.33], "O75": [6.25, 5.93, 3.83], "O76": [5.4, -0.7, 2.39], "O77": [9.75, 11.13, 8.1], "O78": [3.37, 2.08, 2.91], "O79": [2.57, 8.07, 10.4], "O80": [2.37, 11.26, 1.96], "O81": [3.37, 2.91, 5.96], "O82": [1.17, 6.3, 8.57], "O83": [11.95, 6.03, 6.03], "O84": [6.0, 8.74, 3.21], "O85": [3.52, 5.35, 2.78], "O86": [7.18, 8.46, 10.69], "O87": [1.92, 6.2, 12.65], "O88": [3.96, 0.41, 8.9], "O89": [8.23, 12.45, 3.33], "O90": [9.57, 5.42, 0.74], "O91": [2.79, 8.46, 2.81], "O92": [9.47, 1.61, 9.86], "O93": [2.41, 12.83, 11.41], "O94": [6.44, 10.93, 5.06], "O95": [6.06, 4.38, 6.74], "O96": [6.32, 7.57, 7.95], "O97": [8.83, 6.16, 9.56], "O98": [11.71, 8.67, 2.54], "O99": [3.4, 3.55, 11.76], "O100": [4.47, 8.76, 0.38], "O101": [9.95, 9.49, 10.46], "O102": [0.57, 10.22, 11.31], "O103": [11.13, 7.52, 11.95], "O104": [4.73, -1.43, 11.38], "O105": [9.4, 1.2, 6.42], "Ag106": [2.78, 2.24, 0.4]}}, "gap_in_hse06_ev": 4.92, "gap_in_r2scan_ev": 3.86, "levels": [{"charges": "+3/+2", "above_valence_edge_in_hse06_ev": 1.71, "below_conduction_edge_in_hse06_ev": 3.22, "above_valence_edge_in_r2scan_ev": 0.4, "notes_on_hse06": ["Here a carrier lies mainly on the film's atoms beyond the defect's first neighbours at charge +3, in a trap that the film has anyway or that the defect made."]}, {"charges": "+2/+1", "above_valence_edge_in_hse06_ev": 0.75, "below_conduction_edge_in_hse06_ev": 4.17, "above_valence_edge_in_r2scan_ev": 0.08}, {"charges": "+1/0", "above_valence_edge_in_hse06_ev": 3.23, "below_conduction_edge_in_hse06_ev": 1.69, "above_valence_edge_in_r2scan_ev": 2.57}, {"charges": "0/−1", "above_valence_edge_in_hse06_ev": 2.91, "below_conduction_edge_in_hse06_ev": 2.01, "above_valence_edge_in_r2scan_ev": 2.16}, {"charges": "+3/+1", "above_valence_edge_in_hse06_ev": 1.23, "below_conduction_edge_in_hse06_ev": 3.69, "above_valence_edge_in_r2scan_ev": 0.24, "notes_on_hse06": ["Here a carrier lies mainly on the film's atoms beyond the defect's first neighbours at charge +3, in a trap that the film has anyway or that the defect made."]}, {"charges": "+1/−1", "above_valence_edge_in_hse06_ev": 3.07, "below_conduction_edge_in_hse06_ev": 1.85, "above_valence_edge_in_r2scan_ev": 2.36}], "vertical_levels": [{"from_charge": "+2", "to_charge": "+3", "above_valence_edge_in_hse06_ev": -0.19, "below_conduction_edge_in_hse06_ev": 5.11, "notes_on_hse06": ["Here it lies within the valence band."]}, {"from_charge": "+2", "to_charge": "+1", "above_valence_edge_in_hse06_ev": 2.51, "below_conduction_edge_in_hse06_ev": 2.41}, {"from_charge": "0", "to_charge": "+1", "above_valence_edge_in_hse06_ev": 1.71, "below_conduction_edge_in_hse06_ev": 3.21}, {"from_charge": "0", "to_charge": "−1", "above_valence_edge_in_hse06_ev": 3.91, "below_conduction_edge_in_hse06_ev": 1.01}, {"from_charge": "−1", "to_charge": "0", "above_valence_edge_in_hse06_ev": 1.91, "below_conduction_edge_in_hse06_ev": 3.02}], "u_by_charge_in_hse06_ev": {"+1": 2.48, "0": -0.32}, "states_in_hse06": [{"charge": "+3", "unpaired_electrons": 0, "carriers": "some trapped elsewhere in the film", "lowest_of_the_charges_tried_at_fermi_levels": "below 1.23 eV", "formation_energy_in_r2scan_ev": -0.72, "correction_included_in_hse06_ev": 1.04, "bonds_of_the_added_Ag": "O at 2.10, O at 2.14, O at 2.54, La at 2.99 Å", "new_bonds_between_anions": ["O48–O79 at 1.46 Å"], "trapped_pairs": [{"what": "two holes, in a new bond", "mainly_on": [{"atom": "O48", "from_the_added_atom_angstrom": 4.2, "bonds": "O at 1.46, La at 2.46, La at 2.51, La at 2.53, La at 2.62 Å"}, {"atom": "O79", "from_the_added_atom_angstrom": 4.8, "bonds": "O at 1.46, La at 2.49, La at 2.76, La at 2.88 Å"}]}], "other_minima": [{"uncorrected_energy_over_this_in_hse06_ev": 0.58, "unpaired_electrons": 0, "carriers": "on or beside the defect"}, {"uncorrected_energy_over_this_in_hse06_ev": 1.57, "unpaired_electrons": 2}], "unpaired_electrons_tried_in_either_method": [0, 2], "starts": {"HSE06": 3, "r²SCAN": 30}, "largest_force_ev_per_angstrom": 0.041, "relaxed_positions_of_atoms_that_moved_over_0.15_angstrom": {"La1": [8.31, 12.19, 6.52], "La2": [7.33, 0.8, 10.38], "La3": [2.36, 11.23, 9.55], "La4": [4.02, 9.98, 3.87], "La5": [5.87, 3.79, 11.75], "La6": [10.94, 12.23, 10.03], "La7": [7.87, 4.88, 2.5], "La9": [1.29, 2.34, 10.34], "La10": [10.17, 7.19, 5.15], "La11": [8.52, 9.17, 8.64], "La12": [3.59, 0.51, 1.55], "La13": [8.53, 6.99, 11.99], "La14": [6.02, 7.23, 5.62], "La15": [1.97, 1.08, 4.98], "La17": [1.58, 6.56, 4.1], "La18": [10.75, 2.12, 7.84], "La19": [7.9, 3.43, 5.69], "La20": [9.83, 10.43, 0.39], "La21": [12.24, 8.61, 10.22], "La22": [5.69, 0.63, 4.45], "La23": [10.14, 0.22, 4.3], "La24": [6.2, 10.51, 0.29], "La25": [7.17, 5.09, 8.65], "La26": [5.05, 10.99, 7.11], "La27": [12.63, 10.05, 3.43], "La28": [10.0, 3.55, 11.38], "La29": [4.73, 6.85, 2.01], "La30": [11.3, 3.73, 4.31], "La31": [7.76, 9.84, 3.73], "La32": [2.45, 8.02, 7.19], "La33": [12.05, 0.92, 1.52], "La35": [11.67, 6.71, 1.21], "La36": [10.75, 5.81, 8.38], "La37": [7.89, 1.44, 1.81], "La38": [1.66, 4.33, 7.09], "La39": [5.43, 7.88, 9.99], "La40": [-0.43, 10.18, 6.49], "La41": [4.56, 4.03, 4.53], "La42": [2.6, 9.56, 0.36], "O43": [7.02, 15.25, 3.25], "O44": [11.39, 1.68, 11.85], "O45": [6.41, 2.92, 9.61], "O46": [8.57, 11.9, 11.84], "O47": [12.46, 5.19, 2.95], "O48": [3.86, 9.36, 8.8], "O49": [9.69, 10.62, 5.23], "O50": [8.06, 7.95, 5.07], "O51": [3.74, -0.44, 5.56], "O52": [5.31, 5.66, 10.1], "O53": [11.13, 11.35, 2.09], "O54": [4.33, 8.97, 6.06], "O56": [7.84, 3.35, 0.46], "O57": [1.13, 8.68, 5.35], "O58": [8.02, 9.41, 1.35], "O59": [10.01, 1.95, 2.69], "O60": [9.2, 4.31, 7.47], "O61": [2.85, 3.67, 9.1], "O62": [6.4, 1.49, 6.54], "O63": [0.58, 0.47, 9.14], "O64": [2.93, 6.0, 5.99], "O65": [12.23, -0.57, 5.29], "O66": [0.89, 1.98, 3.03], "O68": [7.23, 11.32, 8.41], "O70": [12.38, 2.75, 6.23], "O71": [11.68, 3.8, 9.24], "O72": [9.3, 5.01, 4.36], "O73": [10.31, 8.05, 7.54], "O74": [12.88, 4.88, -0.06], "O75": [6.02, 5.7, 3.75], "O76": [5.16, -1.01, 2.66], "O77": [10.33, 12.1, 7.76], "O78": [3.84, 1.9, 3.45], "O79": [3.07, 8.66, 9.8], "O80": [2.25, 11.29, 2.06], "O81": [3.25, 2.85, 6.17], "O82": [1.12, 6.43, 8.68], "O83": [11.9, 5.66, 5.92], "O84": [5.67, 8.52, 3.53], "O85": [3.25, 5.23, 3.12], "O86": [7.44, 8.77, 10.68], "O87": [1.56, 7.36, 11.72], "O88": [3.82, 0.33, 8.76], "O89": [8.12, 12.31, 3.32], "O90": [9.61, 5.65, 0.97], "O91": [2.6, 8.39, 2.62], "O92": [9.3, 1.76, 9.9], "O93": [2.48, 13.76, 12.0], "O94": [6.57, 10.98, 5.4], "O95": [6.05, 4.55, 6.65], "O96": [6.82, 7.47, 8.09], "O97": [9.08, 5.65, 10.1], "O98": [11.47, 7.97, 3.29], "O99": [3.91, 4.68, 12.48], "O100": [4.75, 8.62, 0.25], "O101": [10.25, 9.95, 10.04], "O102": [0.75, 10.58, 11.15], "O103": [10.7, 7.93, 12.01], "O104": [3.96, -1.46, 11.89], "O105": [9.4, 1.71, 5.98], "Ag106": [4.12, 1.1, -1.39]}}, {"charge": "+2", "unpaired_electrons": 1, "carriers": "on or beside the defect", "formation_energy_in_r2scan_ev": -0.32, "correction_included_in_hse06_ev": 0.66, "bonds_of_the_added_Ag": "O at 2.10, O at 2.15, O at 2.22, O at 2.27 Å", "atoms_with_most_spin": [{"atom": "Ag106", "spin": 0.36}, {"atom": "O104", "spin": 0.2, "from_the_added_atom_angstrom": 2.2, "bonds": "Ag at 2.22, La at 2.49, La at 2.56, La at 2.57, La at 2.74 Å"}, {"atom": "O69", "spin": 0.15, "from_the_added_atom_angstrom": 2.1, "bonds": "Ag at 2.15, La at 2.52, La at 2.53, La at 2.54, La at 2.84 Å"}, {"atom": "O88", "spin": 0.15, "from_the_added_atom_angstrom": 2.1, "bonds": "Ag at 2.10, La at 2.47, La at 2.48, La at 2.52 Å"}], "other_minima": [{"uncorrected_energy_over_this_in_hse06_ev": 0.37, "unpaired_electrons": 1}, {"uncorrected_energy_over_this_in_hse06_ev": 1.58, "unpaired_electrons": 1, "carriers": "some trapped elsewhere in the film"}], "unpaired_electrons_tried_in_either_method": [1], "starts": {"HSE06": 3, "r²SCAN": 26}, "largest_force_ev_per_angstrom": 0.023, "relaxed_positions_of_atoms_that_moved_over_0.15_angstrom": {"La1": [8.38, 12.26, 6.56], "La2": [7.55, 0.72, 10.46], "La3": [2.45, 11.12, 9.46], "La4": [3.98, 10.0, 3.79], "La5": [5.85, 4.07, 11.51], "La6": [11.06, 12.11, 10.05], "La7": [7.79, 4.8, 2.39], "La8": [2.59, 5.69, 10.6], "La9": [1.39, 2.33, 10.35], "La10": [9.99, 6.93, 5.22], "La11": [8.51, 9.28, 8.68], "La12": [3.58, 0.44, 1.54], "La13": [8.45, 6.99, 11.89], "La14": [5.94, 7.35, 5.45], "La15": [2.02, 1.05, 4.91], "La17": [1.54, 6.55, 4.17], "La18": [11.07, 1.85, 7.83], "La19": [7.91, 3.47, 5.69], "La20": [9.94, 10.35, 0.43], "La21": [12.27, 8.5, 10.27], "La22": [5.76, 0.64, 4.39], "La23": [10.22, 0.2, 4.33], "La24": [6.19, 10.49, 0.37], "La25": [7.1, 5.6, 8.4], "La26": [5.11, 11.08, 7.04], "La27": [12.63, 9.97, 3.47], "La28": [10.0, 3.51, 11.24], "La29": [4.66, 6.87, 1.99], "La30": [11.32, 3.63, 4.27], "La31": [7.84, 9.87, 3.71], "La32": [2.6, 8.11, 7.26], "La33": [12.06, 0.9, 1.47], "La35": [11.52, 6.6, 1.31], "La36": [10.74, 5.83, 8.36], "La37": [8.03, 1.39, 1.76], "La38": [1.67, 4.34, 7.08], "La39": [5.15, 8.22, 9.9], "La40": [-0.47, 9.96, 6.49], "La41": [4.55, 4.03, 4.51], "La42": [2.46, 9.43, 0.31], "O43": [7.07, 15.24, 3.28], "O44": [11.45, 1.69, 11.77], "O45": [5.82, 2.22, 10.03], "O46": [9.18, 12.05, 11.81], "O47": [12.45, 5.13, 2.98], "O48": [4.02, 9.74, 8.46], "O49": [9.7, 10.68, 5.2], "O50": [8.03, 7.97, 4.99], "O51": [3.79, -0.38, 5.47], "O52": [5.34, 5.81, 10.0], "O53": [11.19, 11.32, 2.15], "O54": [4.33, 9.0, 5.87], "O56": [7.7, 3.19, 0.22], "O57": [1.23, 8.67, 5.39], "O58": [8.05, 9.43, 1.32], "O59": [10.1, 1.92, 2.67], "O60": [8.95, 5.2, 6.99], "O61": [2.86, 3.73, 9.09], "O62": [6.44, 1.5, 6.54], "O63": [0.65, 0.49, 9.07], "O64": [2.96, 6.02, 6.03], "O65": [12.25, -0.61, 5.31], "O66": [0.91, 1.94, 2.98], "O67": [6.54, 6.02, 0.82], "O68": [7.33, 11.39, 8.45], "O69": [6.0, 0.24, 12.4], "O70": [12.45, 2.7, 6.16], "O71": [11.64, 3.73, 9.14], "O72": [9.29, 4.88, 4.16], "O73": [10.28, 8.09, 7.53], "O74": [12.82, 4.83, -0.06], "O75": [6.0, 5.69, 3.72], "O76": [5.14, -1.03, 2.72], "O77": [10.4, 11.94, 7.78], "O78": [3.88, 1.94, 3.34], "O79": [2.84, 8.05, 10.12], "O81": [3.26, 2.82, 6.13], "O82": [0.99, 6.34, 8.7], "O83": [11.91, 5.59, 5.95], "O84": [5.67, 8.54, 3.42], "O85": [3.23, 5.24, 3.12], "O86": [7.37, 8.83, 10.65], "O87": [1.3, 7.28, 12.08], "O88": [3.76, 0.38, 8.83], "O89": [8.19, 12.32, 3.23], "O90": [9.47, 5.54, 0.85], "O91": [2.57, 8.36, 2.62], "O92": [9.35, 1.81, 9.68], "O93": [2.54, 13.78, 12.02], "O94": [6.72, 11.04, 5.36], "O96": [6.65, 7.76, 7.95], "O97": [8.95, 5.56, 10.0], "O98": [11.41, 7.91, 3.41], "O99": [3.93, 4.7, 12.44], "O100": [4.67, 8.7, 0.27], "O101": [10.27, 9.89, 10.08], "O102": [0.75, 10.53, 11.18], "O103": [10.6, 7.81, 11.95], "O104": [3.87, -1.46, 11.65], "O105": [9.5, 1.79, 6.03], "Ag106": [4.44, 0.71, -1.42]}}, {"charge": "+1", "unpaired_electrons": 0, "carriers": "on or beside the defect", "lowest_of_the_charges_tried_at_fermi_levels": "above 1.23 eV and below 3.07 eV", "formation_energy_in_r2scan_ev": -0.24, "correction_included_in_hse06_ev": 0.26, "bonds_of_the_added_Ag": "O at 2.07, O at 2.14, O at 2.45, La at 2.90 Å", "other_minima": [{"uncorrected_energy_over_this_in_hse06_ev": 0.07, "unpaired_electrons": 0}, {"uncorrected_energy_over_this_in_hse06_ev": 0.21, "unpaired_electrons": 0}], "unpaired_electrons_tried_in_either_method": [0, 2], "starts": {"HSE06": 3, "r²SCAN": 22}, "largest_force_ev_per_angstrom": 0.03, "relaxed_positions_of_atoms_that_moved_over_0.15_angstrom": {"La1": [8.38, 12.26, 6.57], "La2": [7.48, 0.96, 10.42], "La3": [2.47, 11.12, 9.56], "La4": [3.98, 9.97, 3.86], "La5": [5.82, 4.06, 11.55], "La6": [11.01, 12.12, 10.05], "La7": [7.8, 4.77, 2.4], "La8": [2.59, 5.69, 10.64], "La9": [1.4, 2.32, 10.37], "La10": [9.98, 6.95, 5.24], "La11": [8.48, 9.25, 8.68], "La12": [3.56, 0.41, 1.54], "La13": [8.44, 7.01, 11.91], "La14": [5.95, 7.28, 5.56], "La15": [2.03, 1.06, 4.93], "La17": [1.55, 6.56, 4.21], "La18": [11.1, 1.84, 7.84], "La19": [7.91, 3.48, 5.7], "La20": [9.88, 10.38, 0.43], "La21": [12.27, 8.51, 10.31], "La22": [5.75, 0.62, 4.39], "La23": [10.18, 0.2, 4.33], "La24": [6.14, 10.52, 0.33], "La25": [7.07, 5.38, 8.53], "La26": [5.11, 11.12, 7.09], "La27": [12.63, 10.0, 3.49], "La28": [10.04, 3.53, 11.26], "La29": [4.69, 6.86, 2.03], "La30": [11.32, 3.64, 4.31], "La31": [7.79, 9.85, 3.73], "La32": [2.61, 8.14, 7.31], "La33": [12.03, 0.9, 1.49], "La35": [11.51, 6.61, 1.35], "La36": [10.73, 5.84, 8.37], "La37": [7.98, 1.37, 1.73], "La38": [1.69, 4.36, 7.11], "La39": [5.16, 8.18, 9.92], "La40": [-0.47, 9.96, 6.51], "La41": [4.57, 4.0, 4.51], "La42": [2.49, 9.4, 0.37], "O43": [7.06, 15.23, 3.26], "O44": [11.45, 1.69, 11.8], "O45": [6.44, 3.01, 9.55], "O46": [9.12, 12.08, 11.75], "O47": [12.45, 5.14, 3.02], "O48": [4.04, 9.78, 8.52], "O49": [9.68, 10.67, 5.21], "O50": [8.02, 7.96, 5.05], "O51": [3.79, -0.39, 5.5], "O52": [5.28, 5.84, 10.09], "O53": [11.16, 11.31, 2.16], "O54": [4.37, 8.99, 5.96], "O56": [7.71, 3.17, 0.19], "O57": [1.27, 8.71, 5.41], "O58": [8.0, 9.45, 1.33], "O59": [10.06, 1.91, 2.67], "O60": [8.95, 5.14, 7.05], "O61": [2.89, 3.73, 9.12], "O62": [6.44, 1.51, 6.5], "O63": [0.67, 0.48, 9.11], "O64": [2.94, 6.06, 6.08], "O65": [12.23, -0.58, 5.32], "O66": [0.89, 1.94, 3.0], "O68": [7.36, 11.44, 8.47], "O69": [5.99, 0.38, 12.39], "O70": [12.48, 2.72, 6.19], "O71": [11.65, 3.73, 9.15], "O72": [9.28, 4.89, 4.18], "O73": [10.28, 8.1, 7.52], "O74": [12.77, 4.81, -0.03], "O75": [6.03, 5.68, 3.71], "O76": [5.14, -1.06, 2.73], "O77": [10.43, 11.96, 7.76], "O78": [3.87, 1.91, 3.37], "O79": [2.84, 8.04, 10.14], "O80": [2.26, 11.25, 2.12], "O81": [3.28, 2.86, 6.14], "O82": [0.98, 6.35, 8.72], "O83": [11.9, 5.59, 5.97], "O84": [5.66, 8.5, 3.49], "O85": [3.22, 5.24, 3.16], "O86": [7.37, 8.85, 10.67], "O87": [1.29, 7.25, 12.09], "O88": [3.82, 0.46, 8.82], "O89": [8.17, 12.29, 3.21], "O90": [9.47, 5.54, 0.87], "O91": [2.59, 8.34, 2.68], "O92": [9.44, 1.75, 9.72], "O93": [2.52, 13.77, 12.04], "O94": [6.71, 11.06, 5.38], "O95": [5.97, 4.51, 6.62], "O96": [6.67, 7.65, 8.03], "O97": [9.0, 5.61, 10.04], "O98": [11.41, 7.91, 3.47], "O99": [3.87, 4.69, 12.46], "O100": [4.71, 8.64, 0.32], "O101": [10.26, 9.86, 10.07], "O102": [0.73, 10.52, 11.21], "O103": [10.58, 7.85, 12.03], "O104": [3.79, -1.59, 11.83], "O105": [9.52, 1.81, 6.04], "Ag106": [4.4, 0.76, -1.41]}}, {"charge": "0", "unpaired_electrons": 1, "carriers": "on or beside the defect", "formation_energy_in_r2scan_ev": 2.33, "bonds_of_the_added_Ag": "O at 2.26, O at 2.29, La at 3.08, La at 3.23, La at 3.42 Å", "atoms_with_most_spin": [{"atom": "Ag106", "spin": 0.43}, {"atom": "La5", "spin": 0.12, "from_the_added_atom_angstrom": 3.2, "bonds": "O at 2.26, O at 2.34, O at 2.35, O at 2.42, O at 2.50, Ag at 3.23 Å"}], "other_minima": [{"uncorrected_energy_over_this_in_hse06_ev": 0.11, "unpaired_electrons": 1}], "unpaired_electrons_tried_in_either_method": [1], "starts": {"HSE06": 2, "r²SCAN": 28}, "largest_force_ev_per_angstrom": 0.032, "relaxed_positions_of_atoms_that_moved_over_0.15_angstrom": {"La1": [8.38, 12.27, 6.6], "La2": [6.79, 0.73, 10.23], "La4": [4.02, 10.01, 3.86], "La5": [5.79, 4.15, 11.52], "La6": [10.82, 12.18, 10.05], "La7": [7.77, 4.71, 2.36], "La8": [2.63, 5.71, 10.61], "La9": [1.04, 2.51, 10.37], "La10": [9.97, 6.91, 5.21], "La11": [8.45, 9.18, 8.72], "La12": [3.5, 0.3, 1.45], "La13": [8.45, 6.97, 11.91], "La14": [5.95, 7.31, 5.52], "La15": [2.04, 1.05, 4.81], "La16": [4.74, 2.63, 7.9], "La17": [1.52, 6.55, 4.17], "La18": [11.21, 1.72, 7.71], "La19": [7.92, 3.49, 5.71], "La20": [10.12, 10.23, 0.55], "La21": [12.27, 8.48, 10.25], "La23": [10.18, 0.2, 4.34], "La24": [6.17, 10.34, 0.46], "La25": [6.96, 5.47, 8.48], "La26": [5.12, 11.14, 7.1], "La27": [12.68, 10.0, 3.59], "La28": [9.49, 3.38, 11.03], "La29": [4.65, 6.85, 2.03], "La30": [11.31, 3.6, 4.22], "La31": [7.84, 9.87, 3.77], "La32": [2.61, 8.2, 7.31], "La33": [11.76, 0.97, 1.38], "La35": [11.5, 6.46, 1.25], "La36": [10.66, 5.81, 8.36], "La37": [7.97, 1.23, 1.63], "La38": [1.67, 4.38, 7.05], "La39": [5.09, 8.27, 9.92], "La40": [-0.5, 9.92, 6.56], "La41": [4.6, 3.98, 4.47], "La42": [2.42, 9.35, 0.41], "O43": [7.01, 15.25, 3.35], "O44": [11.18, 1.94, 11.71], "O45": [6.46, 3.2, 9.48], "O46": [9.97, 12.1, 12.26], "O47": [12.48, 5.09, 2.97], "O48": [3.95, 9.89, 8.53], "O49": [9.68, 10.67, 5.22], "O50": [8.03, 8.0, 5.1], "O51": [3.78, -0.35, 5.52], "O52": [5.12, 5.92, 10.01], "O53": [11.28, 11.29, 2.28], "O54": [4.35, 8.99, 5.95], "O56": [7.45, 3.19, 0.36], "O57": [1.21, 8.68, 5.45], "O58": [8.13, 9.39, 1.37], "O59": [10.03, 1.98, 2.74], "O60": [8.86, 5.27, 6.99], "O61": [2.77, 3.68, 9.08], "O62": [6.48, 1.53, 6.51], "O63": [0.66, 0.49, 9.18], "O64": [2.89, 6.08, 6.09], "O65": [12.23, -0.54, 5.42], "O66": [0.85, 1.91, 2.9], "O67": [6.54, 6.03, 0.84], "O68": [7.31, 11.26, 8.39], "O69": [6.56, -0.16, 12.32], "O70": [12.49, 2.69, 6.11], "O71": [11.34, 3.61, 9.09], "O72": [9.29, 4.89, 4.15], "O73": [10.29, 8.09, 7.59], "O74": [12.89, 4.84, 0.04], "O75": [6.01, 5.7, 3.71], "O76": [5.1, -1.0, 2.74], "O77": [10.44, 11.96, 7.7], "O78": [3.84, 1.89, 3.25], "O79": [2.77, 8.02, 10.05], "O80": [2.36, 11.2, 2.24], "O81": [3.27, 2.85, 6.08], "O82": [0.9, 6.24, 8.73], "O83": [11.86, 5.58, 5.96], "O84": [5.71, 8.57, 3.45], "O85": [3.2, 5.2, 3.17], "O86": [7.32, 8.75, 10.69], "O87": [1.28, 7.22, 12.07], "O88": [4.55, 0.56, 9.04], "O89": [8.16, 12.31, 3.24], "O90": [9.42, 5.42, 0.77], "O91": [2.6, 8.31, 2.74], "O92": [8.96, 1.39, 9.81], "O93": [2.27, 13.57, 11.87], "O94": [6.69, 11.08, 5.36], "O95": [5.92, 4.51, 6.58], "O96": [6.56, 7.74, 8.0], "O97": [8.84, 5.6, 9.97], "O98": [11.42, 7.89, 3.41], "O99": [3.89, 4.84, 12.53], "O100": [4.61, 8.55, 0.3], "O101": [10.18, 9.94, 10.15], "O102": [0.81, 10.36, 11.27], "O103": [10.62, 7.69, 11.89], "O104": [3.77, -1.65, 11.88], "O105": [9.53, 1.81, 6.06], "Ag106": [3.68, 1.91, -1.18]}}, {"charge": "−1", "unpaired_electrons": 0, "carriers": "on or beside the defect", "lowest_of_the_charges_tried_at_fermi_levels": "above 3.07 eV", "formation_energy_in_r2scan_ev": 4.49, "correction_included_in_hse06_ev": -0.16, "bonds_of_the_added_Ag": "O at 2.46, La at 3.01, La at 3.05, La at 3.06, La at 3.12, La at 3.44 Å", "unpaired_electrons_tried_in_either_method": [0], "starts": {"HSE06": 2, "r²SCAN": 26}, "largest_force_ev_per_angstrom": 0.039, "relaxed_positions_of_atoms_that_moved_over_0.15_angstrom": {"La1": [8.35, 12.28, 6.6], "La2": [6.75, 0.73, 10.22], "La3": [2.44, 11.23, 9.8], "La4": [4.01, 10.01, 3.87], "La5": [5.82, 4.17, 11.52], "La6": [10.8, 12.2, 10.03], "La7": [7.8, 4.69, 2.36], "La9": [1.1, 2.43, 10.37], "La10": [9.98, 6.9, 5.2], "La11": [8.45, 9.17, 8.72], "La12": [3.36, 0.29, 1.48], "La13": [8.47, 6.97, 11.92], "La14": [5.94, 7.3, 5.54], "La15": [2.05, 1.05, 4.81], "La16": [4.72, 2.63, 7.96], "La17": [1.54, 6.55, 4.19], "La18": [11.21, 1.72, 7.69], "La19": [7.93, 3.49, 5.71], "La20": [10.08, 10.23, 0.54], "La21": [12.28, 8.48, 10.27], "La23": [10.16, 0.18, 4.34], "La24": [6.15, 10.34, 0.47], "La25": [6.98, 5.47, 8.47], "La26": [5.1, 11.14, 7.11], "La27": [12.65, 9.99, 3.6], "La28": [9.51, 3.38, 11.0], "La29": [4.69, 6.84, 2.05], "La30": [11.33, 3.59, 4.16], "La31": [7.85, 9.85, 3.77], "La32": [2.6, 8.2, 7.35], "La33": [11.75, 0.92, 1.35], "La34": [2.26, 3.79, 1.62], "La35": [11.53, 6.43, 1.25], "La36": [10.68, 5.81, 8.36], "La37": [7.99, 1.23, 1.59], "La38": [1.67, 4.38, 7.04], "La39": [5.09, 8.26, 9.92], "La40": [-0.5, 9.93, 6.58], "La41": [4.64, 3.96, 4.5], "La42": [2.43, 9.29, 0.42], "O43": [7.03, 15.24, 3.34], "O44": [11.18, 1.95, 11.68], "O45": [6.51, 3.25, 9.46], "O46": [10.05, 12.12, 12.27], "O47": [12.54, 5.09, 2.97], "O48": [3.94, 9.9, 8.57], "O49": [9.66, 10.67, 5.23], "O50": [8.03, 7.98, 5.11], "O51": [3.76, -0.36, 5.51], "O52": [5.12, 5.91, 9.97], "O53": [11.25, 11.25, 2.3], "O54": [4.33, 8.98, 5.96], "O56": [7.48, 3.2, 0.36], "O57": [1.2, 8.68, 5.46], "O58": [8.12, 9.35, 1.38], "O59": [10.05, 1.98, 2.76], "O60": [8.88, 5.26, 6.98], "O61": [2.73, 3.7, 9.03], "O62": [6.48, 1.56, 6.48], "O63": [0.65, 0.47, 9.12], "O64": [2.9, 6.09, 6.1], "O65": [12.21, -0.53, 5.42], "O66": [0.95, 1.89, 2.81], "O67": [6.58, 6.03, 0.87], "O68": [7.31, 11.24, 8.38], "O69": [6.78, -0.26, 12.25], "O70": [12.49, 2.69, 6.06], "O71": [11.39, 3.61, 9.06], "O72": [9.33, 4.88, 4.13], "O73": [10.29, 8.09, 7.59], "O74": [12.95, 4.78, 0.04], "O75": [6.05, 5.68, 3.73], "O76": [5.04, -0.98, 2.7], "O77": [10.42, 11.96, 7.69], "O78": [3.86, 1.89, 3.29], "O79": [2.79, 7.98, 10.05], "O80": [2.31, 11.14, 2.27], "O81": [3.28, 2.84, 6.09], "O82": [0.9, 6.26, 8.71], "O83": [11.87, 5.59, 5.95], "O84": [5.72, 8.58, 3.47], "O85": [3.24, 5.2, 3.19], "O86": [7.33, 8.72, 10.7], "O87": [1.3, 7.16, 12.06], "O88": [4.59, 0.54, 8.95], "O89": [8.16, 12.28, 3.2], "O91": [2.6, 8.29, 2.75], "O92": [8.95, 1.39, 9.79], "O93": [2.13, 13.14, 11.64], "O94": [6.68, 11.08, 5.34], "O95": [5.93, 4.54, 6.57], "O96": [6.56, 7.75, 8.0], "O97": [8.88, 5.62, 9.96], "O98": [11.43, 7.86, 3.41], "O99": [3.93, 4.95, 12.55], "O100": [4.62, 8.51, 0.3], "O101": [10.18, 9.94, 10.16], "O102": [0.83, 10.26, 11.31], "O103": [10.64, 7.69, 11.92], "O104": [3.82, -1.69, 11.94], "O105": [9.52, 1.8, 6.05], "Ag106": [3.78, 2.05, -0.94]}}]}